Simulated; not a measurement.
{"formula": "Cs2CoPu3O12", "space_group": "R-3m", "property": "band gap", "method": {"name": "HSE06, without phonons or spin–orbit coupling", "program": "dft", "known_error": "We have no test on such magnets, and in our tests on four magnetic dioxides of actinides HSE06 missed the measured gap by 0.3 eV on average."}, "notes": ["The least direct gap is taken within one spin.", "HSE06 can hold up moments and open a false gap in a compound that is really a metal, as many with one d electron or a mixed valence are.", "HSE06 with spin–orbit coupling isn't set up here for magnets.", "Spin–orbit coupling, which is left out, splits a partly filled f shell, and may change this gap markedly.", "Coordinates of k are in the reciprocal axes of the conventional cell.", "The remaining notes are on the crystal's structure and ground state.", "A partly filled 5f shell has several states in r²SCAN, and a calculation can end in one that is up to 0.1 eV per atom above the lowest, with another gap and another ranking of the magnetic orders.", "r²SCAN puts the filled 5f levels of plutonium too high and the empty ones too low, which can close a gap, and then makes its magnetic order unreliable.", "The ground state's two gaps alone don't show whether spin–orbit coupling has inverted the bands.", "Without a U, r²SCAN can turn an insulating oxide or halide with moments into a metal.", "r²SCAN can give a metal moments that are too large, or that the real one lacks, and can choose the wrong order."], "caution": "Some of these results are doubtful; see the notes after them.", "values": {"band_gap_eV": 1.23, "gap_type": "between opposite spins", "valence_top_at": "zone-boundary point k = (0, 0.5, 1)", "conduction_bottom_at": "zone-boundary point k = (0, 0.5, 1)", "least_direct_gap_eV": 1.76, "least_direct_gap_at": "zone-boundary point k = (0, 0.5, 1)", "band_gap_with_spin_orbit_eV": null}, "structure": {"cell": {"a": 7.808, "c": 17.331}, "sites": [["Cs", "6c", 0, 0, 0.3745], ["Co", "3a", 0, 0, 0], ["Pu", "9d", 0.5, 0, 0.5], ["O", "18h", 0.1238, 0.8762, 0.9356], ["O", "18h", 0.1291, 0.8709, 0.1942]], "relaxed_in": "r²SCAN", "starting_structure": "a calculated one from the Alexandria database"}, "ground_state": {"method": "r²SCAN", "program": "dft", "energy_above_hull_meV_per_atom": 81, "band_gap_eV": 0.0, "band_gap_with_spin_orbit_eV": 0.11, "magnetic_order": "ferromagnetic"}, "notes_on_the_results": {"notes": ["The valence top is in the majority spin, and the conduction bottom in the other.", "HSE06's state is the lower of two that were found with the d or f orbitals filled differently, by 57 meV per atom.", "The structure was relaxed as a metal's, since r²SCAN leaves it no gap.", "The remaining notes are on the crystal's structure and ground state.", "The ground state's moments on plutonium are the spins alone, without the orbital moments that spin–orbit coupling brings. The real moments on plutonium, and their order, may be quite different, or they may vanish."]}, "run_times": {"this_property": ["HSE06 single point with band energies (18 atoms, 4×4×4 k-mesh, bands at 1 k-point, spin-polarised): 11 min on 16 vCPUs (Intel Xeon).", "HSE06 single point with band energies (18 atoms, 4×4×4 k-mesh, bands at 1 k-point, spin-polarised): 6.3 min on 32 vCPUs (Intel Xeon).", "PBEsol+U single point, 8 runs (18 atoms, 2×2×2 k-mesh, spin-polarised): 15 s to 3.4 min each on 4 vCPUs (Intel Xeon), summing to 17 min.", "PBEsol+U search for the lowest filling of the orbitals (18 atoms, 2×2×2 k-mesh, spin-polarised, light settings): 2.6 min on 4 vCPUs (Intel Xeon).", "Together these used 7.6 vCPU-hours."]}}